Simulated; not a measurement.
{"material": "amorphous SiO₂/largely crystalline HfO₂ with an oxide layer of 50% Ta and 50% Y", "family": "dipole layers between amorphous silica and largely crystalline hafnia", "design": {"dopant": "Y", "codopant": "Ta", "share": 50}, "added_cations_1e14_per_cm2": {"Ta": 3.63, "Y": 3.63}, "method": "Learned potentials made this structure. NEP89 quenched the two films, and PET-MAD relaxed them, and then, with every mass set to 25 u, melted the middle of the stack at 5000 K, held it at 3200 K for 4.5 ps, cooled it to 1400 K in 9 ps and then to 100 K, and relaxed it. r²SCAN at 500 eV (PAW, Γ point, dipole correction) then relaxed it for up to 12 steps, towards 0.12 eV/Å. Atoms tagged 0 stayed where the potentials put them, and those tagged 2 moved as one body. The undoped stacks' and crystalline oxides' values were calculated beforehand in the DFT code, with the same PAW files. A threshold shift is the vacuum step of a blank, which is the same stack with a layer of HfO₂, less this stack's.", "check_against_measurements": "This method missed its check: for six elements, differences between mean shifts were 0.32 V off, where 0.25 was allowed and predicting no change gives 0.44. That supports a large change's direction, and not its size. The other quantities are unchecked. Measured with Y alone, in other stacks: −0.14 V for 0.1 nm of its oxide, and −0.22 V for 0.7 nm (Zheng et al., IEEE Transactions on Electron Devices, 2022).", "limits": "There is no silicon channel, gate metal or fixed charge, and the layer was put at the interface by hand. The potentials have no explicit long-range electrostatics. PET-MAD's energies favour large dipoles more than r²SCAN's do, so it probably exaggerates differences between layers. The slab's free faces can set its gap. The melt's height is fixed by an assumed volume for each oxide, which the added thickness mostly repeats.", "note": "This is one small glass. Its step scatters from glass to glass by 0.6 to 1.2 V, depending on the layer, so only the mean of many is a prediction. A state's shares are as the DFT code divides it among the atoms, and another division would give other shares.", "zero_of_the_shifts": "The blank only adds HfO₂ to HfO₂, which should shift nothing, yet its vacuum step lies 0.26 ± 0.05 V from that of the stack with no layer, for an unknown cause. So the zero of these shifts is unsure by about that much, and those from the blank were mostly more negative than the measured ones. This layer's mean shift is negative from the blank and positive from the stack with no layer, so the calculation doesn't show which way it moves a threshold.", "threshold_shift_of_all_cells_V": {"mean": -0.255, "standard_error": 0.076, "cells": 125, "mean_from_the_stack_with_no_layer": 0.014}, "r2SCAN": {"vacuum_step_hafnia_less_silica_eV": -0.532, "slab_gap_eV": 3.87, "highest_filled_state_shares": {"O": 0.96, "Si": 0.0, "Hf": 0.04, "Y": 0.0, "Ta": 0.0}, "lowest_empty_state_shares": {"O": 0.37, "Si": 0.0, "Hf": 0.11, "Y": 0.02, "Ta": 0.5}, "threshold_shift_V": -0.758, "largest_force_left_eV_per_angstrom": 0.108, "dopants": {"Ta": {"effective_coordination_number": 4.97, "oxygen_bond_angstrom": 1.929, "share_of_its_oxygens_on_Si": 0.15, "share_of_its_oxygens_on_Hf": 0.55}, "Y": {"effective_coordination_number": 5.43, "oxygen_bond_angstrom": 2.261, "share_of_its_oxygens_on_Si": 0.1, "share_of_its_oxygens_on_Hf": 0.7}}, "Si_O_Si_bridges": 46, "oxygens_on_one_Si": 4, "O_O_bonds": 0}, "structure_from_the_learned_potentials": {"cell_angstrom": [10.5, 10.5, 30.0], "elements": "O Si O Si O O O Si Si Si Si O O O O O O O Si O O O O O O O O Si Si O O O Si Si Si Si O O O O O Si O Si Si O O Si O O O Si Si Si O O Si O O O O O O O O O O Si Si O O Si O O O Hf Hf O O O O Hf Hf O O Hf O O O Hf Hf O Hf O O O O O O Hf Hf Hf O Hf Hf O O O O O O O O O Hf Hf Hf O O O O Hf Hf O O O Hf O O Hf O Hf Hf O Hf O O O O Hf O O O O Y O O O O O O O O Ta O Ta O Y Y O Ta O O Y O O Ta O", "tags": "000111001000100001110011001000101100001100001110000111111100111110111110122111221122221221111121112222111211111111122221222222111121212122122222111111111111111111111111", "positions_angstrom": [[5.39, 8.342, 6.013], [2.246, 3.444, 6.097], [2.34, 6.485, 8.081], [3.588, 8.946, 11.079], [9.062, 5.309, 10.833], [3.045, 3.314, 16.201], [1.194, 2.421, 5.38], [0.856, 8.887, 6.596], [7.702, 4.659, 10.252], [4.861, 2.137, 6.712], [2.404, 6.354, 6.452], [0.125, 1.775, 7.705], [9.748, 9.359, 10.546], [1.341, 10.381, 6.158], [5.27, 7.155, 8.329], [6.27, 3.005, 6.724], [5.158, 4.375, 8.572], [3.069, 3.825, 9.909], [2.084, 1.167, 11.243], [6.573, 9.331, 13.0], [3.773, 2.955, 5.805], [7.704, 4.504, 8.607], [8.916, 0.014, 12.789], [3.858, 4.962, 12.035], [3.962, 6.274, 6.083], [1.108, 8.76, 8.193], [2.503, 8.112, 10.228], [6.443, 4.4, 7.576], [5.823, 9.786, 6.627], [7.312, 9.922, 6.038], [7.438, 0.005, 10.633], [1.628, 7.661, 5.857], [5.45, 5.279, 12.231], [6.384, 2.723, 11.773], [0.986, 2.712, 8.685], [5.941, 8.342, 9.184], [6.418, 5.698, 6.584], [5.719, 9.681, 8.256], [3.262, 0.05, 11.074], [0.204, 8.616, 12.994], [4.353, 1.982, 8.263], [0.433, 1.247, 6.201], [5.031, 0.62, 6.153], [8.786, 10.09, 6.591], [10.203, 9.848, 12.043], [5.072, 8.602, 10.521], [3.484, 8.369, 12.576], [1.553, 7.498, 9.095], [9.752, 8.802, 6.328], [9.444, 0.815, 5.739], [1.853, 4.984, 5.762], [2.661, 4.039, 11.46], [0.105, 5.155, 10.365], [4.148, 7.436, 13.71], [0.846, 0.46, 11.984], [2.515, 2.526, 12.081], [7.361, 10.494, 12.268], [5.178, 2.585, 10.696], [0.121, 3.906, 9.332], [8.699, 10.322, 8.206], [7.549, 8.224, 9.428], [6.396, 5.471, 10.886], [6.062, 3.898, 12.878], [0.389, 6.614, 9.746], [1.562, 1.675, 9.797], [2.088, 3.343, 7.696], [1.227, 4.816, 11.511], [8.404, 9.618, 9.646], [4.436, 3.167, 9.357], [7.667, 3.158, 10.891], [6.717, 1.445, 12.695], [5.295, 6.881, 6.727], [3.646, 4.073, 21.059], [7.76, 0.552, 24.616], [7.432, 9.302, 22.803], [5.04, 5.688, 20.459], [9.813, 4.795, 17.553], [1.252, 5.525, 18.298], [10.201, 0.557, 24.565], [4.903, 9.309, 22.607], [0.944, 3.745, 20.79], [1.799, 7.571, 18.958], [1.069, 4.052, 23.092], [2.509, 4.051, 24.618], [4.95, 7.557, 24.565], [8.906, 5.802, 24.192], [4.504, 4.178, 18.572], [7.76, 4.052, 24.62], [2.182, 2.302, 22.804], [9.94, 2.392, 20.433], [7.552, 7.648, 18.439], [3.581, 0.633, 20.693], [7.203, 0.412, 19.12], [6.084, 0.531, 20.955], [2.51, 0.551, 24.618], [8.267, 7.922, 14.502], [0.502, 9.476, 18.808], [0.817, 0.604, 20.962], [7.432, 2.304, 22.805], [3.654, 5.802, 24.193], [3.655, 9.301, 24.192], [6.319, 4.054, 23.093], [8.751, 0.656, 20.402], [2.401, 4.32, 19.549], [9.88, 9.237, 20.566], [2.182, 9.302, 22.804], [3.092, 9.129, 19.307], [5.572, 7.57, 21.004], [3.21, 6.303, 19.751], [0.828, 7.792, 20.801], [9.074, 3.824, 19.25], [6.195, 3.947, 20.863], [4.184, 0.693, 17.032], [3.121, 6.467, 14.404], [4.677, 2.369, 20.561], [1.069, 0.552, 23.092], [8.906, 2.303, 24.193], [10.201, 4.058, 24.562], [10.155, 2.309, 22.608], [6.456, 6.034, 18.986], [7.76, 7.552, 24.617], [1.07, 7.552, 23.09], [8.905, 9.302, 24.192], [2.51, 7.551, 24.616], [10.154, 9.312, 22.606], [10.153, 5.811, 22.607], [4.778, 9.387, 20.499], [9.947, 1.403, 15.807], [8.343, 8.163, 20.237], [2.026, 0.475, 19.351], [2.182, 5.801, 22.803], [1.424, 2.03, 15.766], [6.319, 7.552, 23.092], [5.819, 1.962, 18.868], [6.319, 0.552, 23.091], [6.042, 9.295, 18.943], [7.432, 5.802, 22.806], [10.201, 7.557, 24.563], [6.686, 7.968, 16.6], [3.655, 2.301, 24.194], [4.904, 2.308, 22.609], [4.95, 4.056, 24.565], [4.951, 0.554, 24.564], [4.903, 5.811, 22.608], [7.808, 2.202, 15.636], [8.239, 1.498, 17.689], [1.58, 0.575, 17.179], [0.191, 1.65, 18.722], [5.466, 6.601, 13.158], [2.264, 0.726, 14.649], [2.288, 7.729, 17.0], [4.688, 8.557, 14.82], [0.564, 3.943, 16.179], [4.362, 2.518, 17.314], [8.219, 4.137, 16.627], [10.075, 8.078, 14.725], [2.926, 2.357, 18.99], [2.109, 5.646, 16.051], [6.912, 3.961, 18.433], [5.908, 2.986, 16.424], [9.929, 0.285, 17.432], [7.022, 0.1, 15.474], [8.534, 9.603, 18.037], [2.966, 9.682, 16.01], [0.237, 6.478, 15.232], [10.411, 9.329, 16.036], [6.641, 8.903, 14.996], [9.132, 6.62, 17.819]]}, "structure_after_r2SCAN": {"cell_angstrom": [10.5, 10.5, 30.0], "elements": "O Si O Si O O O Si Si Si Si O O O O O O O Si O O O O O O O O Si Si O O O Si Si Si Si O O O O O Si O Si Si O O Si O O O Si Si Si O O Si O O O O O O O O O O Si Si O O Si O O O Hf Hf O O O O Hf Hf O O Hf O O O Hf Hf O Hf O O O O O O Hf Hf Hf O Hf Hf O O O O O O O O O Hf Hf Hf O O O O Hf Hf O O O Hf O O Hf O Hf Hf O Hf O O O O Hf O O O O Y O O O O O O O O Ta O Ta O Y Y O Ta O O Y O O Ta O", "tags": "000111001000100001110011001000101100001100001110000111111100111110111110122111221122221221111121112222111211111111122221222222111121212122122222111111111111111111111111", "positions_angstrom": [[5.39, 8.342, 6.013], [2.246, 3.444, 6.097], [2.34, 6.485, 8.081], [3.58, 8.931, 11.091], [9.068, 5.289, 10.843], [3.026, 3.162, 16.087], [1.194, 2.421, 5.38], [0.856, 8.887, 6.596], [7.711, 4.641, 10.252], [4.861, 2.137, 6.712], [2.404, 6.354, 6.452], [0.125, 1.775, 7.705], [9.742, 9.375, 10.532], [1.341, 10.381, 6.158], [5.27, 7.155, 8.329], [6.27, 3.005, 6.724], [5.158, 4.375, 8.572], [3.066, 3.832, 9.896], [2.074, 1.172, 11.248], [6.538, 9.294, 12.931], [3.773, 2.955, 5.805], [7.704, 4.504, 8.607], [8.886, 0.01, 12.77], [3.875, 4.963, 12.003], [3.962, 6.274, 6.083], [1.108, 8.76, 8.193], [2.494, 8.106, 10.231], [6.443, 4.4, 7.576], [5.823, 9.786, 6.627], [7.312, 9.922, 6.038], [7.422, 0.016, 10.608], [1.628, 7.661, 5.857], [5.466, 5.262, 12.215], [6.376, 2.704, 11.763], [0.986, 2.712, 8.685], [5.941, 8.342, 9.184], [6.418, 5.698, 6.584], [5.719, 9.681, 8.256], [3.231, 0.03, 11.104], [0.221, 8.63, 12.942], [4.353, 1.982, 8.263], [0.433, 1.247, 6.201], [5.031, 0.62, 6.153], [8.786, 10.09, 6.591], [10.187, 9.869, 12.031], [5.057, 8.604, 10.507], [3.484, 8.314, 12.569], [1.553, 7.498, 9.095], [9.752, 8.802, 6.328], [9.444, 0.815, 5.739], [1.853, 4.984, 5.762], [2.668, 4.045, 11.447], [0.108, 5.154, 10.365], [4.158, 7.378, 13.697], [0.793, 0.522, 11.963], [2.52, 2.535, 12.073], [7.332, 10.474, 12.245], [5.168, 2.576, 10.687], [0.121, 3.906, 9.332], [8.699, 10.322, 8.206], [7.546, 8.225, 9.426], [6.408, 5.458, 10.872], [6.061, 3.882, 12.86], [0.383, 6.609, 9.731], [1.585, 1.68, 9.787], [2.088, 3.343, 7.696], [1.234, 4.821, 11.506], [8.396, 9.624, 9.644], [4.432, 3.167, 9.354], [7.665, 3.139, 10.886], [6.691, 1.423, 12.679], [5.295, 6.881, 6.727], [3.62, 3.939, 20.977], [7.73, 0.416, 24.544], [7.402, 9.166, 22.73], [5.011, 5.567, 20.391], [9.787, 4.643, 17.542], [1.225, 5.409, 18.23], [10.17, 0.421, 24.493], [4.873, 9.172, 22.534], [0.922, 3.596, 20.703], [1.777, 7.444, 18.894], [1.039, 3.916, 23.019], [2.479, 3.914, 24.546], [4.92, 7.42, 24.492], [8.875, 5.666, 24.119], [4.458, 4.059, 18.468], [7.73, 3.916, 24.548], [2.152, 2.166, 22.731], [9.918, 2.239, 20.386], [7.539, 7.503, 18.408], [3.547, 0.502, 20.619], [7.178, 0.288, 19.068], [6.047, 0.398, 20.88], [2.48, 0.415, 24.545], [8.253, 7.79, 14.354], [0.492, 9.343, 18.732], [0.798, 0.467, 20.886], [7.402, 2.167, 22.732], [3.624, 5.665, 24.12], [3.625, 9.164, 24.119], [6.289, 3.917, 23.02], [8.718, 0.519, 20.36], [2.382, 4.193, 19.478], [9.855, 9.102, 20.493], [2.152, 9.166, 22.731], [3.078, 8.994, 19.233], [5.552, 7.441, 20.924], [3.188, 6.175, 19.682], [0.806, 7.664, 20.722], [9.03, 3.658, 19.205], [6.157, 3.813, 20.778], [4.136, 0.566, 17.0], [3.159, 6.379, 14.383], [4.642, 2.228, 20.502], [1.038, 0.416, 23.02], [8.876, 2.166, 24.121], [10.17, 3.921, 24.489], [10.124, 2.173, 22.535], [6.425, 5.899, 18.911], [7.73, 7.416, 24.545], [1.039, 7.416, 23.017], [8.875, 9.166, 24.12], [2.479, 7.414, 24.543], [10.123, 9.175, 22.534], [10.123, 5.675, 22.534], [4.753, 9.252, 20.428], [9.924, 1.268, 15.734], [8.332, 7.997, 20.194], [2.008, 0.344, 19.269], [2.152, 5.664, 22.731], [1.39, 1.892, 15.683], [6.289, 7.416, 23.019], [5.781, 1.834, 18.804], [6.288, 0.415, 23.019], [6.03, 9.167, 18.881], [7.402, 5.665, 22.733], [10.17, 7.421, 24.49], [6.738, 7.875, 16.536], [3.624, 2.165, 24.121], [4.874, 2.172, 22.537], [4.92, 3.92, 24.492], [4.92, 0.417, 24.491], [4.873, 5.674, 22.536], [7.815, 2.098, 15.578], [8.213, 1.354, 17.62], [1.544, 0.448, 17.094], [0.152, 1.488, 18.662], [5.498, 6.581, 13.142], [2.24, 0.588, 14.575], [2.251, 7.609, 16.927], [4.698, 8.489, 14.804], [0.538, 3.821, 16.147], [4.33, 2.404, 17.238], [8.207, 4.002, 16.583], [10.059, 7.975, 14.624], [2.887, 2.233, 18.906], [2.069, 5.538, 15.985], [6.878, 3.824, 18.388], [5.895, 2.826, 16.358], [9.899, 0.152, 17.371], [7.084, -0.025, 15.399], [8.534, 9.467, 18.036], [2.95, 9.562, 15.957], [0.268, 6.371, 15.038], [10.346, 9.184, 15.983], [6.667, 8.79, 14.929], [9.107, 6.475, 17.751]]}, "run_times": ["melt and quench of 2 cells with the learned potential PET-MAD, 64 runs (168 atoms): 2,266 to 6,217 s each on 4 vCPUs (AMD EPYC, Intel Xeon).", "r²SCAN relaxation, 128 runs (168 atoms): 132 to 744 s each on 16 vCPUs (AMD EPYC, Intel Xeon).", "HSE06 single point, 4 runs (168 atoms): 416 to 631 s each on 16 vCPUs (AMD EPYC)."]}